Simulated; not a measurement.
{"material": "amorphous Ta₅₁Al₂₆Ge₂₃ oxide", "family": "optical oxide films and glasses", "design": {"base": "Ta", "second": "Al", "second_percent": 26, "third": "Ge", "third_percent": 23, "fourth": null, "fourth_percent": 0}, "nominal_atomic_percent": {"Al": 8.32, "Ge": 7.36, "O": 68.0, "Ta": 16.32}, "method": "One cell of this glass, which learned potentials quenched from the melt and DFT then relaxed. One cell's values scatter about the glass's. Springs kept the hot anions from pairing. So fast a quench leaves more disorder than a real glass has, and the composition may really crystallise or unmix. VASP then calculated the cells in r²SCAN+rVV10 at one k-point, without spin. A cell counts as relaxed if no force is over 0.15 eV/Å. A learned potential proposes how the ions follow a strain or a field, and directions in which it slides are pinned. That can leave one cell's modulus a fifth too high. The moduli are Voigt's averages, an upper bound. Neighbours are counted within 1.32 times the cation's usual distance to its three nearest anions, and their means are over the cations. The mean bond length averages each kind of bond's median. The formation energy is from the elements' crystals and molecules, whose runs had their own cutoff and k-meshes, with no correction. The electrons' responses are plain r²SCAN's. The spectrum is of independent electrons on a finer mesh, with the empty bands raised by HSE06's shift. Tauc's line is fitted where α is 30,000 to 200,000 per cm, and no gap is given where it ends well below the cells' lowest transitions. The index is at 633 nm, from ε∞ in a finite field, with that spectrum's dispersion.", "check_against_measurements": {"summary": "Against measurements on dense films and bulk glasses of oxides and oxynitrides, this method's mean error, and its root-mean-square error in a change, were: density 1% low and 5% (45 cases); Young's modulus 18% low and 21% (29 cases); index 1% high and 3% (34 cases); dielectric constant κ 3% low and 37% (76 cases); Tauc gap 13% low and 23% (31 cases, and 1 with no value). Over amorphous materials of all sorts, they were 1% high and 2% for 50 bond lengths, and 1% high and 13% for 53 coordination numbers. No formation energy or thermal conductivity was compared.", "properties": {"density": {"bar": "met", "least_change_taken_as_resolved": "12%"}, "Young's modulus": {"bar": "missed, with an error in a change of 21% (23% among films), against a bar of 11% and 64% for predicting no change", "least_change_taken_as_resolved": "26%"}, "refractive index": {"bar": "missed, with an error in a change of 4.1% among films, against a bar of 3.5% and 19% for predicting no change", "least_change_taken_as_resolved": "7%"}, "dielectric constant κ": {"bar": "missed, with an error in a change of 37% (45% among films), against a bar of 15% and 90% for predicting no change", "least_change_taken_as_resolved": "57%"}, "Tauc gap": {"bar": "missed, with an error in a change of 23%, against a bar of 9% and 39% for predicting no change", "least_change_taken_as_resolved": "26%"}, "mean bond length": {"bar": "missed, with an error in a change of 2.7% among films, against a bar of 2% and 22% for predicting no change", "least_change_taken_as_resolved": "4%"}, "mean coordination number": {"bar": "missed, with an error in a change of 13% (15% among films), against a bar of 10% and 69% for predicting no change", "least_change_taken_as_resolved": "17%"}}}, "atoms_in_the_cell": {"Al": 9, "Ge": 7, "O": 70, "Ta": 17}, "density_g_per_cm3": 5.852, "youngs_modulus_gpa": 87.096, "mean_coordination": 4.758, "mean_bond_length_angstrom": 1.86, "formation_energy_ev_per_atom": -2.79, "bulk_modulus_gpa": 57.415, "shear_modulus_gpa": 34.918, "failures": [], "structure_from_the_learned_potential": {"cubic_cell_side_angstrom": 11.307, "positions_angstrom": {"Al": [[7.169, 10.755, 7.82], [8.494, 5.227, 0.838], [10.897, 4.721, 10.212], [8.639, 6.193, 5.621], [10.361, 9.627, 3.844], [7.482, 9.086, 5.222], [3.546, 3.212, 5.963], [8.202, 3.07, 9.836], [7.278, 4.194, 3.625]], "Ge": [[3.263, 11.142, 4.125], [2.268, 4.48, 3.659], [9.449, 1.012, 0.407], [7.071, 11.05, 1.748], [9.954, 9.663, 6.919], [10.861, 6.437, 7.527], [5.601, 2.133, 0.296]], "O": [[4.473, 7.25, 5.099], [0.469, 4.598, 3.509], [1.037, 6.876, 2.352], [2.087, 2.959, 6.948], [10.986, 11.171, 3.343], [8.983, 1.578, 10.173], [1.943, 7.725, 11.161], [3.63, 5.602, 11.138], [0.371, 8.597, 4.383], [6.827, 1.405, 1.27], [4.532, 7.133, 1.937], [9.62, 5.293, 6.871], [2.387, 11.245, 5.596], [9.817, 2.856, 4.614], [2.46, 8.505, 6.512], [5.196, 4.514, 8.707], [8.695, 4.505, 2.482], [6.765, 5.422, 0.563], [9.511, 6.634, 0.811], [7.662, 7.531, 5.921], [6.724, 2.554, 3.828], [6.535, 8.746, 3.763], [0.52, 2.216, 2.419], [4.605, 7.119, 7.673], [10.56, 9.05, 10.782], [3.981, 1.987, 8.98], [4.507, 0.904, 11.154], [3.617, 9.496, 3.625], [5.1, 2.46, 6.417], [9.436, 8.871, 2.569], [11.02, 6.085, 9.179], [5.913, 5.15, 3.103], [7.876, 4.597, 5.255], [6.56, 9.714, 9.103], [7.866, 1.752, 6.056], [2.981, 3.087, 4.314], [6.764, 10.527, 6.066], [0.411, 3.352, 9.479], [1.587, 0.711, 8.614], [6.483, 2.865, 10.252], [7.903, 3.403, 8.115], [8.622, 10.788, 0.886], [9.333, 2.182, 1.705], [2.581, 0.498, 2.686], [3.683, 10.739, 8.01], [9.942, 6.432, 4.439], [5.353, 7.297, 10.236], [10.444, 2.396, 7.155], [4.863, 3.42, 1.159], [2.317, 6.059, 4.51], [2.021, 11.138, 11.06], [0.603, 5.032, 0.298], [9.175, 4.316, 10.716], [0.166, 10.451, 6.77], [1.487, 9.45, 9.012], [11.106, 0.561, 0.353], [0.942, 9.696, 1.505], [10.097, 7.992, 7.394], [5.879, 9.973, 1.145], [2.571, 5.966, 8.387], [6.499, 0.988, 8.301], [7.604, 8.411, 0.054], [3.822, 4.888, 6.23], [4.798, 0.605, 4.367], [2.974, 4.934, 2.123], [0.837, 6.374, 6.306], [8.885, 10.532, 7.909], [9.24, 9.667, 5.233], [7.398, 11.225, 3.478], [4.124, 9.792, 10.355]], "Ta": [[6.557, 1.0, 4.798], [9.281, 8.468, 0.762], [3.382, 0.177, 9.769], [1.942, 6.119, 0.874], [4.828, 8.099, 3.555], [8.888, 3.242, 6.451], [3.13, 6.573, 6.521], [10.374, 3.24, 2.936], [5.12, 5.29, 1.41], [0.844, 0.244, 1.968], [1.117, 9.389, 10.864], [0.441, 6.778, 4.231], [4.277, 6.038, 9.197], [0.81, 2.284, 8.048], [2.045, 10.141, 7.197], [5.563, 2.576, 8.278], [5.842, 9.041, 10.627]]}}, "structure_relaxed_by_dft": {"cubic_cell_side_angstrom": 11.197, "positions_angstrom": {"Al": [[7.045, 10.562, 7.928], [8.338, 5.112, 0.746], [10.819, 4.554, 10.136], [8.557, 6.147, 5.535], [10.354, 9.662, 3.866], [7.435, 9.033, 5.238], [3.636, 3.24, 5.808], [8.163, 2.93, 9.705], [7.136, 4.111, 3.565]], "Ge": [[3.212, 11.044, 4.091], [2.244, 4.437, 3.516], [9.26, 0.77, 0.389], [6.833, 10.963, 1.962], [9.86, 9.55, 6.938], [10.844, 6.327, 7.434], [5.514, 2.051, 0.278]], "O": [[4.463, 7.29, 4.806], [0.451, 4.509, 3.406], [1.007, 6.875, 2.3], [2.245, 3.127, 6.892], [11.095, 11.123, 3.259], [8.9, 1.417, 10.047], [1.52, 7.682, 10.924], [3.491, 5.664, 10.892], [0.413, 8.566, 4.415], [6.629, 1.437, 1.454], [4.602, 7.165, 1.71], [9.566, 5.245, 6.747], [2.362, 0.033, 5.582], [9.755, 2.811, 4.464], [2.445, 8.436, 6.461], [5.181, 4.462, 8.576], [8.545, 4.336, 2.374], [6.631, 5.251, 0.409], [9.306, 6.535, 0.866], [7.643, 7.495, 5.957], [6.556, 2.527, 3.923], [6.584, 8.716, 3.73], [0.556, 2.296, 2.011], [4.703, 7.077, 7.451], [10.246, 8.891, 10.718], [3.942, 1.948, 9.014], [4.736, 0.613, 10.937], [3.426, 9.406, 3.539], [5.083, 2.337, 6.343], [9.475, 8.865, 2.58], [11.003, 5.86, 9.056], [5.785, 5.026, 2.949], [7.802, 4.556, 5.154], [6.365, 9.77, 9.369], [7.946, 1.673, 6.045], [2.986, 3.061, 4.197], [6.676, 10.377, 6.165], [0.517, 3.205, 9.483], [1.698, 0.754, 8.393], [6.462, 2.779, 10.16], [7.912, 3.371, 8.019], [8.237, 10.576, 0.887], [9.251, 1.927, 1.7], [2.682, 0.681, 2.673], [3.743, 10.536, 7.991], [9.818, 6.401, 4.322], [5.302, 7.274, 10.071], [10.496, 2.491, 7.007], [4.599, 3.36, 0.911], [2.327, 6.006, 4.376], [1.935, 0.21, 11.039], [0.483, 4.93, 0.397], [9.109, 4.164, 10.61], [0.152, 10.404, 6.786], [1.518, 9.62, 9.054], [10.84, 0.068, 0.325], [1.271, 9.652, 1.489], [10.159, 7.91, 7.424], [5.545, 9.853, 1.547], [2.608, 5.971, 8.127], [6.489, 0.983, 8.229], [7.225, 8.224, 0.445], [4.026, 4.899, 5.992], [4.809, 0.421, 4.374], [2.94, 4.981, 2.002], [0.868, 6.256, 6.159], [8.74, 10.233, 8.022], [9.191, 9.64, 5.237], [7.415, 11.172, 3.612], [3.783, 9.55, 10.526]], "Ta": [[6.482, 1.002, 4.954], [9.018, 8.367, 0.864], [3.315, 0.09, 9.721], [1.81, 6.145, 0.748], [4.854, 8.221, 3.295], [8.88, 3.247, 6.351], [3.224, 6.548, 6.272], [10.233, 3.201, 2.769], [4.978, 5.228, 1.271], [1.011, 0.403, 1.839], [0.865, 9.5, 10.844], [0.436, 6.755, 4.16], [4.284, 6.04, 8.986], [0.953, 2.357, 7.918], [2.047, 10.087, 7.143], [5.5, 2.531, 8.245], [5.578, 8.961, 10.793]]}}, "run_times": ["melt and quench on the learned potential PET-MAD-S 1.6 (with VASP's single points, to correct its pressure), 6 runs (97 to 103 atoms): 4,322 to 6,816 s each on 4 vCPUs (Intel Xeon).", "r²SCAN+rVV10 relaxation in VASP, 6 runs (97 to 103 atoms): 423 to 4,990 s each on 16 vCPUs (AMD EPYC, Intel Xeon).", "r²SCAN response to a field in VASP, 4 runs (97 to 103 atoms): 1,376 to 2,833 s each on 16 vCPUs (AMD EPYC, Intel Xeon).", "r²SCAN+rVV10 force constants in VASP, 4 runs (97 to 103 atoms): 832 to 1,001 s each on 16 vCPUs (AMD EPYC, Intel Xeon).", "r²SCAN+rVV10 elastic constants in VASP, 6 runs (97 to 103 atoms): 1,670 to 2,721 s each on 16 vCPUs (AMD EPYC, Intel Xeon).", "HSE06 levels in VASP, 4 runs (97 to 103 atoms): 257 to 318 s each on 16 vCPUs (AMD EPYC).", "r²SCAN optical spectrum in VASP, 4 runs (97 to 103 atoms): 565 to 898 s each on 16 vCPUs (AMD EPYC, Intel Xeon)."]}